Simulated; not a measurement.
{"formula": "ZrPdSn", "space_group": "F-43m", "property": "Pockels effect", "method": {"name": "r²SCAN perturbation theory for χ⁽²⁾, the Raman tensors, the Born charges and the vibrations at Γ, in a clamped cell at 0 K and at low optical frequency", "program": "The DFT code, with our own scripts for combining those by Veithen, Gonze and Ghosez's formula", "known_error": "In our tests on three crystals whose gaps in r²SCAN are under 1.5 eV, CdSe's r was 0.9 times the measured one, GaAs's 1.4 times, and CuCl's had the wrong sign."}, "notes": ["r is in Voigt's notation, with x, y and z along a, b and c. Symmetry gives the entries that aren't listed, and all change sign in the inverted crystal.", "Each largest value is over all polarisations of the light and directions of the field. The field's sense, which isn't given, is the one that makes r positive, and its parts' signs follow that.", "A field E changes the refractive index n by −n³rE/2.", "A direction in square brackets is a lattice vector's.", "The values leave out spin–orbit coupling.", "The remaining notes are on the crystal's structure and ground state.", "In an intermetallic compound, boride, carbide or silicide of a transition metal, the gap in r²SCAN can be too wide as well as too narrow."], "caution": "The crystal's structure or ground state is in some doubt; see the notes after the results.", "values": {"largest_r_pm_per_V": 1.28, "largest_n3r_pm_per_V": 101, "largest_n3r_over_the_permittivity_along_the_field_pm_per_V": 4.51, "of_the_largest_r": {"light_polarised": "along [111]", "field": "along [111]", "electrons_part_pm_per_V": 2.06, "ions_part_pm_per_V": -0.78, "clamped_permittivity_along_the_field": 22.3, "vibrations_that_give_most": [{"frequency_cm-1": 195, "part_pm_per_V": -0.85, "kinetic_energy": "50% on Zr and 50% on Pd"}]}, "r_pm_per_V": {"r41": 1.11}, "electrons_parts_pm_per_V": {"r41": 1.79}, "ions_parts_pm_per_V": {"r41": -0.67}, "refractive_index": 4.281}, "structure": {"cell": {"a": 6.357}, "sites": [["Zr", "4a", 0, 0, 0], ["Pd", "4c", 0.25, 0.25, 0.25], ["Sn", "4b", 0.5, 0.5, 0.5]], "relaxed_in": "r²SCAN", "starting_structure": "a calculated one from the Materials Project"}, "ground_state": {"method": "r²SCAN", "program": "dft", "energy_above_hull_meV_per_atom": 0, "magnetic_order": "none"}, "notes_on_the_results": {"notes": ["The electrons' response keeps r²SCAN's own gap, which is about 0.6 eV on its k-mesh, though a mesh can miss the band edges. The cell is clamped, as above its acoustic resonances, so the part that a piezoelectric strain adds is left out.", "The product n³r is largest for about the same light and field as r.", "The ratio of n³r to the clamped permittivity along the field is largest for about the same light and field as r.", "The remaining notes are on the crystal's structure and ground state.", "Learned potentials relaxed some other structures of this formula and put them higher, and DFT didn't calculate them, so one may still be lower."]}, "run_times": {"this_property": ["r²SCAN DFPT Raman tensors and χ⁽²⁾ with their ground state (3 atoms, 5×5×5 k-mesh, 8×8×8 k-mesh for the density and further k-points of its own for the field's response): 38 s on 16 vCPUs (AMD EPYC).", "r²SCAN DFPT Γ-point phonons, permittivity and Born charges with their ground state (3 atoms, 7×7×7 k-mesh, further k-points of its own for the field's response): 12 s on 4 vCPUs (AMD EPYC 9R45).", "Together these used 11 vCPU-minutes."]}}